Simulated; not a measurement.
{"formula": "Sr2GaAl", "space_group": "P2_1/m", "property": "relaxed structure and formation energy", "method": {"name": "r²SCAN", "program": "dft", "known_error": "On alloys and other crystals with few anions or none in our tests, it missed measured formation enthalpies by 0.05 eV per atom and volumes by 1.5% on average. Its competing phases and elements may have used any of our builds. Put on one zero, their energies agreed within 0.13 meV per atom in nine of ten, but about one magnetic run in fifty ended in another state."}, "notes": ["A learned potential took the relaxation's first steps, and DFT finished it. No distortion of lower symmetry was looked for, except any that an order of spins or orbitals brings, so the crystal may be unstable against one.", "The hull is built from a list of measured and predicted phases of these elements, in the same method. Most of those were relaxed by a learned potential and then loosely by DFT, which in a few left the potential's cell as it was.", "The states at the Fermi level are averaged over about 0.1 eV.", "A label such as Sr1 counts that element's sites, in the structure's order.", "The formation energy is relative to fcc Sr (ferromagnetic in r²SCAN, unlike the real metal; the moments lower that metal by about 8 meV per Sr atom), α-Ga and fcc Al.", "Our list of phases has no other structure of this formula, so none was compared."], "structure": {"cell": {"a": 6.452, "b": 4.462, "c": 9.446, "beta": 106.98}, "sites": [["Sr", "2e", 0.2088, 0.25, 0.4261], ["Sr", "2e", 0.7173, 0.25, 0.9318], ["Ga", "2e", 0.1666, 0.25, 0.7787], ["Al", "2e", 0.6651, 0.25, 0.2773]], "relaxed_in": "r²SCAN", "before_relaxation": {"source": "a calculated one from the Alexandria database", "space_group": "P2_1/m", "cell": {"a": 6.469, "b": 4.499, "c": 9.401, "beta": 107.39}, "sites": [["Sr", "2e", 0.211, 0.25, 0.4258], ["Sr", "2e", 0.7173, 0.25, 0.9303], ["Ga", "2e", 0.1642, 0.25, 0.779], ["Al", "2e", 0.6633, 0.25, 0.2778]]}}, "values": {"formation_energy_eV_per_atom": -0.351, "energy_above_hull_meV_per_atom": 34, "cohesive_energy_eV_per_atom": 2.86, "band_gap_eV": 0.0, "states_at_fermi_level_per_eV_per_atom": 0.78, "unenhanced_sommerfeld_coefficient_mJ_per_K2_per_mol_of_atoms": 1.83, "density_g_per_cm3": 3.47, "volume_Å3_per_atom": 32.51, "magnetic_order": "none", "dimensions_of_bonding": 3, "is_polar": false, "nearest_neighbours_Å": {"Ga–Al": 2.6, "Sr–Al": 3.38}, "neighbours": {"Sr1": "4 Al (1 at 3.38, 2 at 3.49 and 1 at 3.61 Å), 3 Ga (1 at 3.42 and 2 at 3.44 Å) and 6 Sr (2 at 4.05, 2 at 4.19 and 2 at 4.24 Å)", "Sr2": "3 Al (1 at 3.38 and 2 at 3.48 Å), 4 Ga (1 at 3.42, 2 at 3.44 and 1 at 3.60 Å) and 6 Sr (2 at 4.08, 2 at 4.15 and 2 at 4.19 Å)", "Ga": "2 Al at 2.60 Å (118° apart) and 7 Sr (2 at 3.42, 4 at 3.44 and 1 at 3.60 Å)", "Al": "2 Ga at 2.60 Å (118° apart) and 7 Sr at 3.38 to 3.61 Å"}, "lowest_mixture_of_other_formulas": [{"formula": "Sr8Ga7", "space_group": "P2_13", "share_of_atoms": 0.536, "formation_energy_eV_per_atom": -0.481, "structure_is_from": "the Materials Project"}, {"formula": "Sr4Al5", "space_group": "P6_3/mmc", "share_of_atoms": 0.375, "formation_energy_eV_per_atom": -0.282, "structure_is_by_analogy": true}, {"formula": "Sr8Al7", "space_group": "P2_13", "share_of_atoms": 0.089, "formation_energy_eV_per_atom": -0.244, "structure_is_from": "the Materials Project"}], "energy_above_that_mixture_meV_per_atom": 34}, "notes_on_the_results": {"notes": ["No moments survive from a start with parallel spins."]}, "run_times": {"relaxation_and_ground_state": ["The learned potential PET-MAD, first guess at the structure, which DFT may not use (8 atoms): 15 s on 4 vCPUs (AMD EPYC).", "r²SCAN single point, 3 runs (8 atoms): from 10 s (120 k-points, light settings) to 28 s (120 k-points, spin-polarised, light settings) on 4 vCPUs (AMD EPYC), summing to 56 s.", "r²SCAN single point (8 atoms, 360 k-points): 10 s on 16 vCPUs (AMD EPYC).", "r²SCAN relaxation, 2 runs (8 atoms): 10 s (150 k-points, 5 steps) and 17 s (360 k-points, 4 steps) on 16 vCPUs (AMD EPYC).", "r²SCAN single point with band energies (8 atoms, 168 k-points, bands at 272 k-points): 17 s on 16 vCPUs (AMD EPYC).", "Together these used 19 vCPU-minutes."]}}